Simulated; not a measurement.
{"formula": "C10H6N2O4", "space_group": "P-1", "property": "effective masses", "method": {"name": "r²SCAN+rVV10 without spin–orbit coupling or phonons, as the bare bands' conductivity masses, averaged over each edge's carriers at 300 K", "program": "The DFT code and BoltzTraP2 26.3.1"}, "notes": ["A carrier's mass is the harmonic mean over directions.", "The distance to the next band is the least at one k-point, among the states within 0.1 eV of the edge.", "Coordinates of k are in the reciprocal axes of the conventional cell.", "The remaining notes are on the crystal's structure and ground state.", "In a crystal of molecules, the gap in r²SCAN+rVV10 was typically 35 to 45% narrower than by G₀W₀ in our tests."], "caution": "The crystal's structure or ground state is in some doubt; see the notes after the results.", "structure": {"cell": {"a": 7.494, "b": 7.036, "c": 9.085, "alpha": 111.64, "beta": 104.01, "gamma": 91.12}, "sites": [["C", "2i", 0.0243, 0.192, 0.2433], ["C", "2i", 0.0602, 0.3358, 0.177], ["C", "2i", 0.0997, 0.2274, 0.4065], ["C", "2i", 0.1722, 0.5161, 0.2766], ["C", "2i", 0.2165, 0.4107, 0.5133], ["C", "2i", 0.2526, 0.5579, 0.4452], ["C", "2i", 0.3006, 0.468, 0.6851], ["C", "2i", 0.3696, 0.7424, 0.5438], ["C", "2i", 0.417, 0.6471, 0.7798], ["C", "2i", 0.4511, 0.7816, 0.7063], ["H", "2i", 0.0009, 0.6967, 0.952], ["H", "2i", 0.0692, 0.1127, 0.4519], ["H", "2i", 0.0653, 0.95, 0.8345], ["H", "2i", 0.2041, 0.6288, 0.2285], ["H", "2i", 0.3965, 0.8512, 0.4907], ["H", "2i", 0.4818, 0.6819, 0.908], ["O", "2i", 0.2071, 0.159, 0.6979], ["O", "2i", 0.293, 0.4278, 0.9242], ["O", "2i", 0.3349, 0.0112, 0.0551], ["O", "2i", 0.4021, 0.9061, 0.2556], ["N", "2i", 0.2648, 0.3424, 0.7747], ["N", "2i", 0.4203, 0.0322, 0.1943]], "relaxed_in": "r²SCAN+rVV10", "starting_structure": "a measured one from the Crystallography Open Database"}, "values": {"electron_mass_mₑ": 10, "electron_masses_by_direction_mₑ": {"at 12° from the normal to the ab plane": 6.0, "at 21° from a": 13, "at 22° from b": 19}, "electron_density_of_states_mass_mₑ": 10, "effective_density_of_conduction_states_at_300_K_per_cm3": 8.1e+20, "conduction_bottom_at": "near k = (0.12, −0.38, 0.08)", "distance_to_the_next_conduction_band_eV": 0.01, "hole_mass_mₑ": 5.2, "hole_masses_by_direction_mₑ": {"along a": 2.0, "at 18° from the normal to the ac plane": 20, "at 14° from [01−1]": 42}, "hole_density_of_states_mass_mₑ": 7.5, "effective_density_of_valence_states_at_300_K_per_cm3": 5.2e+20, "valence_top_at": "Γ", "distance_to_the_next_valence_band_eV": 0.16}, "ground_state": {"method": "r²SCAN+rVV10", "program": "dft", "energy_above_hull_meV_per_atom": 511, "magnetic_order": "none"}, "notes_on_the_results": {"notes": ["The remaining notes are on the crystal's structure and ground state.", "The crystal's relaxation moved far from the starting structure.", "Its volume ends 10% smaller and its cell's b ends 9% shorter than in the measured structure from which it began. The calculation leaves out thermal and zero-point expansion."], "on_the_method": {"known_error": "We have no test on crystals of molecules or on bands as narrow as its electrons' and holes', whose masses depend strongly on the functional, and whose real carriers often hop as small polarons."}}, "run_times": {"this_property": ["r²SCAN+rVV10 single point with band energies, 6 runs (44 atoms, 36 k-points): from 7 s (bands at 1 k-point) to 31 s (bands at 320 k-points) on 16 vCPUs (AMD EPYC), summing to 2.0 min.", "BoltzTraP2, band interpolation and Boltzmann transport (44 atoms, 6 bands, 353 irreducible k-points): 5 s on 4 vCPUs (AMD EPYC).", "Together these used 33 vCPU-minutes."]}}